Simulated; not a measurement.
{"formula": "La2InGa", "space_group": "P4/mmm", "property": "surface energy and work function", "of": {"face": "(1 0 0)", "terminations": ["2 La, with InGa at 1.92 Å beneath it as cut", "InGa, with 2 La at 1.92 Å beneath it as cut"]}, "method": {"name": "r²SCAN on a slab", "program": "dft", "known_error": "In our r²SCAN tests, work functions were 0.2 eV too low on average and up to 0.7 (37 faces of 16 crystals), and five elements' mean surface energies within 21% of measurement; compounds' are untested."}, "notes": ["The surface stress is rough: in our test on one face of a metal, it went from 0.8 to 1.9 N/m with the mesh and the thickness.", "The cut breaks 13.3 La–Ga (3.28 Å), 13.3 La–In (3.41 Å) and 6.7 La–La (3.85 Å) bonds per nm², for the two new faces together.", "The slab's two sides differ, so its energy and stress are their means, and any pair of numbers is in the order of the terminations.", "The slab is bare and stoichiometric. A learned potential (PET-OMat) chose its cut and starting positions, from which r²SCAN relaxed it, with its middle held. A reconstruction may have been missed, and no other thickness was tried."], "structure": {"cell": {"a": 3.847, "c": 7.807}, "sites": [["La", "2g", 0, 0, 0.2641], ["In", "1c", 0.5, 0.5, 0], ["Ga", "1d", 0.5, 0.5, 0.5]], "relaxed_in": "r²SCAN", "starting_structure": "a calculated one from the Alexandria database", "slab": {"atoms": 16, "thickness_A": 15.4, "surface_cell": {"a": 3.85, "b": 7.81, "gamma": 90.0}}}, "values": {"mean_surface_energy_J_per_m2": 1.16, "work_function_eV": [3.08, 4.22], "mean_tensile_surface_stress_averaged_over_directions_N_per_m": 0.8, "outer_atoms_move_out_from_slab_middle_A": [{"La": -0.09}, {"In": -0.07, "Ga": -0.25}]}, "ground_state": {"method": "r²SCAN", "program": "dft", "energy_above_hull_meV_per_atom": 49, "magnetic_order": "none"}, "notes_on_the_results": {"notes": ["Another cut of this face gives 1.09 J/m²."]}, "run_times": {"this_property": ["The learned potential PET-OMat, first guess at the structure, which DFT may not use (4 atoms): 6 s on 4 vCPUs (AMD EPYC).", "The learned potential PET-OMat, screening and relaxations of candidate slabs, 3 runs (at most 112 atoms): from 26 s (1 face) to 2.5 min (14 faces) on 16 vCPUs (AMD EPYC), summing to 3.8 min.", "r²SCAN relaxation in a fixed cell, 3 runs (cell with vacuum): from 57 s (16 atoms, 50 k-points, 4 steps) to 2.1 min (32 atoms, 30 k-points, 6 steps) on 16 vCPUs (Intel Xeon), summing to 4.8 min.", "r²SCAN relaxation in a fixed cell (8 atoms, 100 k-points, cell with vacuum, 4 steps): 58 s on 4 vCPUs (Intel Xeon).", "r²SCAN single point, 4 runs: from 24 s (8 atoms, 960 k-points) to 2.1 min (32 atoms, 60 k-points, cell with vacuum) on 16 vCPUs (Intel Xeon), summing to 5.5 min.", "r²SCAN single point, 4 runs: from 31 s (4 atoms, 2,025 k-points) to 75 s (8 atoms, 1,020 k-points) on 4 vCPUs (Intel Xeon), summing to 3.7 min.", "Together these used 4.1 vCPU-hours.", "These runs were for 4 cuts of its faces together."]}}